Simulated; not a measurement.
{"formula": "MnRu3Ir12", "space_group": "P4/mmm", "property": "orbital make-up of the electronic states", "method": {"name": "r²SCAN, with Löwdin's projections of the states", "program": "our DFT code", "known_error": "In our tests on 61 crystals, our DFT code and VASP agreed within 0.05 eV on a centre and 1 point on a share nine times in ten, but another choice of orbitals often changes a share by 10 to 60% of itself, and typically moves a centre by 0.1 eV, or by 0.3 for an early metal's d and 0.7 for a metal's p."}, "notes": ["Our DFT code projects the states on free atoms' orbitals, made orthogonal by Löwdin's method, and our own script averages over energy, so counts and shares are approximate.", "A shell's centre is the mean energy of the middle 80% of its filled states, over all its element's atoms, and its marks are the means around their 10% and 90% points. Its count includes its share of the bonds, so a formally empty shell has one too.", "Energies are from the Fermi level, and states are counted down to −12 eV. A shell may have gaps between its marks, so its centre is a mean and needn't be a level. Weight in a distant band can pull a mark far out, and the centre too.", "Densities of states are of both spins, and are converged to about 5%, except beside narrow peaks and in dips. Those at the Fermi level are averaged over about 0.1 eV, so beside a steep edge they take in its tail.", "The rest of the states lies in shells that aren't named, such as most elements' outer s, or in no orbital, as between the atoms. Most metals' empty p shells aren't projected on, so their neighbours' counts and shares take in part of that weight.", "These states are calculated without spin–orbit coupling, which would split Ir 5d.", "The remaining notes are on the crystal's structure and ground state.", "r²SCAN can give a metal moments that are too large, or that the real one lacks, and can choose the wrong order."], "caution": "The crystal's structure or ground state is in some doubt; see the notes after the results.", "values": {"filled_shells": {"Mn 3d": {"electrons_per_atom": 5.6, "centre_eV": -3.05, "lower_mark_eV": -5.5, "upper_mark_eV": -1.0}, "Ru 4d": {"electrons_per_atom": 7.2, "centre_eV": -3.39, "lower_mark_eV": -6.7, "upper_mark_eV": -0.7}, "Ir 5d": {"electrons_per_atom": 7.8, "centre_eV": -3.88, "lower_mark_eV": -6.7, "upper_mark_eV": -1.0}}, "states_at_the_fermi_level_per_eV_per_atom": 0.86, "mean_states_per_eV_per_atom_in_ranges_from_the_fermi_level": {"−1.5 to 0 eV": 0.93, "−0.3 to 0 eV": 0.81, "0 to 0.3 eV": 0.89, "0 to 1.5 eV": 1.03}, "shares_at_the_fermi_level_percent": {"Ir 5d": 66, "Ru 4d": 25, "Mn 3d": 4, "the rest": 6}, "states_at_the_fermi_level_per_eV_per_atom_of_its_element": {"Mn 3d": 0.55, "Ru 4d": 1.13, "Ir 5d": 0.75}}, "structure": {"cell": {"a": 3.824, "c": 15.337}, "sites": [["Mn", "1a", 0, 0, 0], ["Ru", "1b", 0, 0, 0.5], ["Ru", "2g", 0, 0, 0.2487], ["Ir", "1c", 0.5, 0.5, 0], ["Ir", "1d", 0.5, 0.5, 0.5], ["Ir", "2h", 0.5, 0.5, 0.2505], ["Ir", "4i", 0, 0.5, 0.1265], ["Ir", "4i", 0, 0.5, 0.3751]], "relaxed_in": "r²SCAN", "starting_structure": "a calculated one from the Alexandria database"}, "ground_state": {"method": "r²SCAN", "program": "our DFT code", "energy_above_hull_meV_per_atom": 4, "magnetic_order": "ferromagnetic", "kind_of_order_is_decided_in_this_method": false}, "notes_on_the_results": {"notes": ["Within 1.5 eV of the Fermi level the density of states, per eV and atom and averaged over about 0.1 eV, is highest (1.30) at +1.00 eV. Within 1.5 eV of the Fermi level it is lowest (0.78) at the upper end of that range.", "The remaining notes are on the crystal's structure and ground state.", "The magnetic order is undecided, since the lowest states are too close to rank with confidence."]}, "run_times": {"this_property": ["Our DFT code, r²SCAN single point with density of states (16 atoms, 243 k-points, 1,445-point k-mesh for the density of states, spin-polarised): 2.9 min on 16 vCPUs (Intel Xeon)."]}}